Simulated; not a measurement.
{"formula": "BaSr(O2)2", "space_group": "C2/m", "property": "infrared spectrum", "method": {"name": "r²SCAN, from the harmonic vibrations at Γ and the Born charges", "program": "dft", "known_error": "In our tests of r²SCAN on 200 measured infrared and Raman lines of 41 crystals, half of the frequencies were within 1.6% and nine in ten within 7%, soft ones worst, but no intensity was compared with a measurement."}, "notes": ["By symmetry, the optical modes are 4Ag + 2Bg, seen in Raman spectra alone; and 3Au + 6Bu, seen in infrared spectra alone.", "The lines are at their harmonic, transverse frequencies. Stability away from Γ wasn't calculated. Intensities are areas, averaged over directions and for a mole of the formula as it's written. A relative one has the largest as 100, and is null where symmetry forbids the line. Brackets give the direction of the field that is absorbed. Only the main shares of the kinetic energy are given. A line with no motion named may still stretch bonds.", "The remaining notes are on the crystal's structure and ground state.", "The gap in r²SCAN is typically 20 to 30% too narrow, by our tests."], "caution": "Some of these results are doubtful; see the notes after them.", "values": {"infrared_active_lines": 9, "strongest_line_cm-1": 177, "its_intensity_km_per_mol": 406, "total_intensity_km_per_mol": 1755, "highest_polar_longitudinal_frequency_cm-1": 388, "lines": [{"frequency_cm-1": 55, "symmetry": "Bu (⊥ b)", "relative_intensity": 14, "raman_active": false, "kinetic_energy": "Sr 63%, Ba 27%"}, {"frequency_cm-1": 69, "symmetry": "Bg", "relative_intensity": null, "raman_active": true, "kinetic_energy": "O 100%", "motion": "turns O₂ groups"}, {"frequency_cm-1": 105, "symmetry": "Au (∥ b)", "relative_intensity": 0, "raman_active": false, "kinetic_energy": "Sr 42%, Ba 35%, O 24%"}, {"frequency_cm-1": 130, "symmetry": "Au (∥ b)", "relative_intensity": 75, "raman_active": false, "kinetic_energy": "O 72%, Sr 28%", "motion": "shifts O₂ groups"}, {"frequency_cm-1": 142, "symmetry": "Bu (⊥ b)", "relative_intensity": 2, "raman_active": false, "kinetic_energy": "Sr 47%, Ba 45%"}, {"frequency_cm-1": 162, "symmetry": "Bu (⊥ b)", "relative_intensity": 97, "raman_active": false, "kinetic_energy": "O 83%", "motion": "shifts O₂ groups"}, {"frequency_cm-1": 177, "symmetry": "Bu (⊥ b)", "relative_intensity": 100, "raman_active": false, "kinetic_energy": "O 73%", "motion": "shifts O₂ groups"}, {"frequency_cm-1": 199, "symmetry": "Ag", "relative_intensity": null, "raman_active": true, "kinetic_energy": "O 100%", "motion": "turns O₂ groups"}, {"frequency_cm-1": 219, "symmetry": "Ag", "relative_intensity": null, "raman_active": true, "kinetic_energy": "O 100%", "motion": "turns O₂ groups"}, {"frequency_cm-1": 240, "symmetry": "Bu (⊥ b)", "relative_intensity": 23, "raman_active": false, "kinetic_energy": "O 90%", "motion": "shifts O₂ groups"}, {"frequency_cm-1": 245, "symmetry": "Bu (⊥ b)", "relative_intensity": 42, "raman_active": false, "kinetic_energy": "O 91%", "motion": "shifts O₂ groups"}, {"frequency_cm-1": 246, "symmetry": "Au (∥ b)", "relative_intensity": 79, "raman_active": false, "kinetic_energy": "O 82%, Ba 18%", "motion": "shifts O₂ groups"}, {"frequency_cm-1": 302, "symmetry": "Bg", "relative_intensity": null, "raman_active": true, "kinetic_energy": "O 100%", "motion": "turns O₂ groups"}, {"frequency_cm-1": 904, "symmetry": "Ag", "relative_intensity": null, "raman_active": true, "kinetic_energy": "O 100%", "motion": "stretches O–O"}, {"frequency_cm-1": 910, "symmetry": "Ag", "relative_intensity": null, "raman_active": true, "kinetic_energy": "O 100%", "motion": "stretches O–O"}]}, "structure": {"cell": {"a": 6.689, "b": 5.196, "c": 5.378, "beta": 91.02}, "sites": [["Ba", "2a", 0, 0, 0], ["Sr", "2d", 0, 0.5, 0.5], ["O", "4i", 0.1111, 0, 0.4974], ["O", "4i", 0.3957, 0, 0.044]], "relaxed_in": "r²SCAN", "starting_structure": "a calculated one from the Open Quantum Materials Database"}, "ground_state": {"method": "r²SCAN", "program": "dft", "energy_above_hull_meV_per_atom": 37, "magnetic_order": "none"}, "notes_on_the_results": {"notes": ["The second strongest line, at 162 cm⁻¹, is 97% as strong as the strongest, so a small error could make them change places.", "The Born charges, as means over directions and each element's atoms, are 2.80 for Ba, 2.63 for Sr and −1.36 for O."]}, "run_times": {"this_property": ["r²SCAN DFPT Γ-point phonons, permittivity and Born charges with their ground state (6 atoms, 108 k-points, 108-point k-mesh for the density and further k-points of its own for the field's response): 11 s on 16 vCPUs (AMD EPYC)."]}}